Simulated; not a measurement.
{"formula": "CaVF6", "space_group": "P-1", "property": "magnetic ground state among collinear orders", "method": {"name": "r²SCAN+U (U = 1 eV on V)", "program": "dft", "known_error": "On oxides and halides with a U in our tests, it told rightly whether a magnet has a net moment or is an antiferromagnet in 158 of 184, missed measured ordered moments by 0.3 μB on average, and gave an order to 10 of 11 that really have none. Its competing phases and elements may have used one too. Put on one zero, their energies agreed within 0.13 meV per atom in nine of ten, but about one magnetic run in fifty ended in another state."}, "notes": ["The moments are spins alone, and a site's is that within a sphere whose radius is about 0.4 of its atom's shortest bond.", "The crystal's structure is within 0.1 Å of space group R-3.", "In our tests on five chlorides and bromides, the gap in r²SCAN with a U was up to 1.5 eV too narrow. We have tested no fluoride, whose gap may be several eV too narrow.", "A U can give moments to a compound with one d electron that really has none, as it does the metal SrVO₃, and VO₂, whose ions really pair.", "With a U, an order of the d orbitals can distort a crystal far more than it really does."], "caution": "Some of these results are doubtful; see the notes after them.", "structure": {"cell": {"a": 5.362, "b": 5.362, "c": 5.699, "alpha": 62.45, "beta": 62.12, "gamma": 60.53}, "sites": [["Ca", "1a", 0, 0, 0], ["V", "1h", 0.5, 0.5, 0.5], ["F", "2i", 0.1621, 0.7211, 0.7267], ["F", "2i", 0.2832, 0.6158, 0.2721], ["F", "2i", 0.3909, 0.167, 0.7203]], "relaxed_in": "r²SCAN+U (U = 1 eV on V)", "starting_structure": "a calculated one from the Open Quantum Materials Database"}, "values": {"magnetic_order": "ferromagnetic", "kind_of_order_is_decided_in_this_method": false, "net_moment_μB_per_formula_unit": 1.0, "magnetisation_T": 0.097, "site_moments_μB": {"V": 0.79}, "list_of_orders": [{"order": "parallel spins", "energy_meV_per_magnetic_atom": 0}, {"order": "spins opposed in half of the V–V pairs at 5.36 Å, none at 5.70 Å and none at 5.71 Å", "energy_meV_per_magnetic_atom": 0.1}, {"order": "spins opposed in none of the V–V pairs at 5.36 Å, all at 5.70 Å and all at 5.71 Å", "energy_meV_per_magnetic_atom": 0.1}, {"order": "spins opposed in half of the V–V pairs at 5.36 Å, all at 5.70 Å and none at 5.71 Å", "energy_meV_per_magnetic_atom": 0.1}, {"order": "spins opposed in all of the V–V pairs at 5.36 Å, all at 5.70 Å and none at 5.71 Å", "energy_meV_per_magnetic_atom": 0.1}]}, "ground_state": {"method": "r²SCAN+U", "program": "dft", "energy_above_hull_meV_per_atom": 0}, "notes_on_the_results": {"notes": ["By their coarse meshes of k-points, the list's energies can be several meV off.", "The lowest orders that were compared lie within 1 meV per magnetic atom of each other, so in this method the crystal would order only below about 10 K, if at all, unless other pairs of spins couple more strongly.", "The crystal's relaxation moved far from the starting structure.", "The crystal's relaxation began in space group Fm-3m with 8 atoms in the primitive cell, and didn't keep that symmetry.", "The magnetic order is undecided, since the lowest states are too close to rank with confidence. One of them has opposed spins and no net moment, and the values are for another.", "This is the lowest state found from nine collinear starts. The list's distances and energies, per V, are from rougher runs with fewer k-points, on the structure relaxed from parallel spins. With the full k-points, and relaxed only where that promised a gain, the best other state lies 0.1 meV per V higher. The gap depends on the order: in r²SCAN+U and on the same k-points, another state, with opposed spins and no net moment, has a gap that is 0.07 eV wider. The list leaves out further states, from +0.1 up.", "The electrons with a U may settle in several states, and this is the lowest that a search found in this cell. The orbitals with a U have less symmetry than the starting structure, and the atoms were free to follow. A run that starts from free atoms' orbitals, with high parallel spins, ends instead in a metal. That lies 56 meV per atom above the lowest state that a search of the orbitals finds, with both on a starting guess that a learned potential had relaxed and DFT hadn't."]}}